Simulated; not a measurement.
{"formula": "HfZr2Al", "space_group": "P4/mmm", "property": "orbital make-up of the electronic states", "method": {"name": "r²SCAN, with Löwdin's projections of the states", "program": "our DFT code", "known_error": "In our tests on 61 crystals, our DFT code and VASP agreed within 0.05 eV on a centre and 1 point on a share nine times in ten, but another choice of orbitals often changes a share by 10 to 60% of itself, and typically moves a centre by 0.1 eV, or by 0.3 for an early metal's d and 0.7 for a metal's p."}, "notes": ["Our DFT code projects the states on free atoms' orbitals, made orthogonal by Löwdin's method, and our own script averages over energy, so counts and shares are approximate.", "A shell's centre is the mean energy of the middle 80% of its filled states, over all its element's atoms, and its marks are the means around their 10% and 90% points. Its count includes its share of the bonds, so a formally empty shell has one too.", "Energies are from the Fermi level, and states are counted down to −17 eV. A shell may have gaps between its marks, so its centre is a mean and needn't be a level. Weight in a distant band can pull a mark far out, and the centre too.", "Densities of states are of both spins, and are converged to about 5%, except beside narrow peaks and in dips. Those at the Fermi level are averaged over about 0.1 eV, so beside a steep edge they take in its tail.", "The rest of the states lies in shells that aren't named, such as most elements' outer s, or in no orbital, as between the atoms. Most metals' empty p shells aren't projected on, so their neighbours' counts and shares take in part of that weight.", "These states are calculated without spin–orbit coupling, which would split Hf 5d."], "caution": "The crystal's structure or ground state is in some doubt; see the notes after the results.", "values": {"filled_shells": {"Hf 5d": {"electrons_per_atom": 2.9, "centre_eV": -1.46, "lower_mark_eV": -2.9, "upper_mark_eV": -0.3}, "Zr 4d": {"electrons_per_atom": 3.1, "centre_eV": -1.57, "lower_mark_eV": -3.8, "upper_mark_eV": -0.2}, "Al 3p": {"electrons_per_atom": 2.3, "centre_eV": -2.59, "lower_mark_eV": -5.7, "upper_mark_eV": -0.6}}, "states_at_the_fermi_level_per_eV_per_atom": 0.98, "mean_states_per_eV_per_atom_in_ranges_from_the_fermi_level": {"−1.5 to 0 eV": 1.02, "−0.3 to 0 eV": 1.12, "0 to 0.3 eV": 0.78, "0 to 1.5 eV": 0.94}, "shares_at_the_fermi_level_percent": {"Zr 4d": 58, "Hf 5d": 19, "Al 3p": 10, "the rest": 13}, "states_at_the_fermi_level_per_eV_per_atom_of_its_element": {"Hf 5d": 0.76, "Zr 4d": 1.13, "Al 3p": 0.38}}, "structure": {"cell": {"a": 3.151, "c": 8.562}, "sites": [["Hf", "1a", 0, 0, 0], ["Zr", "2h", 0.5, 0.5, 0.2649], ["Al", "1b", 0, 0, 0.5]], "relaxed_in": "r²SCAN", "starting_structure": "a calculated one from the Alexandria database"}, "ground_state": {"method": "r²SCAN", "program": "our DFT code", "energy_above_hull_meV_per_atom": 96, "magnetic_order": "none"}, "notes_on_the_results": {"notes": ["Within 1.5 eV of the Fermi level the density of states, per eV and atom and averaged over about 0.1 eV, is highest (1.42) at −1.35 eV. It stays above half of that from −1.68 to +0.23 eV, which reaches beyond those 1.5 eV. Within 1.5 eV of the Fermi level it is lowest (0.69) at +0.25 eV.", "The remaining notes are on the crystal's structure and ground state.", "Another structure of this formula, one from Alexandria in space group P4/mmm too but with its atoms arranged differently, lies 73 meV per atom below the crystal."]}, "run_times": {"this_property": ["Our DFT code, r²SCAN single point with density of states (4 atoms, 484 k-points, 3,528-point k-mesh for the density of states): 27 s on 4 vCPUs (Intel Xeon)."]}}